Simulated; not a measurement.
{"formula": "InGa3Se4", "space_group": "P6_3mc", "property": "lattice thermal conductivity", "of": {"temperature_K": 300}, "method": {"name": "the phonons' Boltzmann equation with three-phonon, four-phonon and isotope scattering, and wave-like tunnelling between branches, on forces from r²SCAN+rVV10", "program": "The DFT code, phono3py 4.13 and FourPhonon 1.3, with our own scripts for the force constants", "known_error": "In our test of r²SCAN+rVV10 near 300 K on 14 crystals of layers or chains, and none of molecules, it was typically a factor of 1.4 from the measured value, and mostly too high."}, "notes": ["In and Ga are ordered here on sites with like surroundings, over which a real sample may mix them at random. The conductivity is the ordered model's. Scattering by disorder is left out, so the disordered alloy's may be several times lower, above all where it mixes unlike masses.", "The conductivity is a mean over directions, for the perfect lattice as it is at 0 K, whether or not that survives to this temperature.", "The force constants were fitted to the forces in 84 randomly displaced supercells, with Born charges found by perturbation theory with r²SCAN.", "Across weak bonds the value is the least sure: in three layered crystals, other random supercells moved it by 11 to 24%, and the ratio of the best direction to the worst by up to 37%.", "The strongest bonds set the cubic forces' share, which says little of a loosely held atom.", "The carriers' medians are weighted by the heat that each mode carries, and that of the free path needn't be the product of the other two. These medians follow whichever modes still carry the heat, so more scattering can raise them.", "The carriers' speed along a direction is only its part that way, and the figures that name no direction are of the mean.", "Branches are counted from the lowest at each wavevector.", "The phonons' mesh has 507 wavevectors, and a listed mode's share of the heat is that of all its equivalent wavevectors together. The modes nearest Γ also stand for the longer waves that the mesh misses, so their shares, and those of the lowest frequencies, depend on the mesh.", "The grains' walls are taken to scatter every phonon. The values by axis within one grain include tunnelling.", "An element's sites are numbered in the order in which the structure lists them.", "Wavevectors q are in the reciprocal axes of the conventional cell.", "The remaining notes are on the crystal's structure and ground state.", "The gap in r²SCAN+rVV10 is typically 20 to 30% too narrow, by our tests."], "caution": "Some of these results are doubtful; see the notes after them.", "structure": {"cell": {"a": 3.814, "c": 32.636}, "sites": [["In", "2a", 0, 0, 0], ["Ga", "2a", 0, 0, 0.08], ["Ga", "2b", "1/3", "2/3", 0.249], ["Ga", "2b", "1/3", "2/3", 0.3236], ["Se", "2a", 0, 0, 0.2143], ["Se", "2a", 0, 0, 0.3581], ["Se", "2b", "1/3", "2/3", 0.4577], ["Se", "2b", "1/3", "2/3", 0.6148]], "relaxed_in": "r²SCAN+rVV10", "starting_structure": "a calculated one, made by putting other elements into a structure from the Materials Project or the Crystallography Open Database and relaxing it with the learned potential PET-OMat"}, "values": {"conductivity_W_per_m_K": 11, "conductivity_by_axis_W_per_m_K": {"a": 16, "b": 16, "c": 0.69}, "isotopically_pure_conductivity_W_per_m_K": 12, "conductivity_in_100_nm_grains_W_per_m_K": 6.1, "conductivity_by_axis_within_one_100_nm_grain_W_per_m_K": {"a": 8.9, "b": 8.9, "c": 0.31}, "frequency_below_which_heat_is_carried_in_100_nm_grains_cm-1": {"50%": 61, "90%": 101}, "percent_of_heat_by_the_lowest_three_branches_in_100_nm_grains": 15, "lattice_thermal_diffusivity_mm2_per_s": 7.3, "isochoric_heat_capacity_MJ_per_m3_K": 1.53, "heat_carriers": {"median_free_path_nm": 78, "median_speed_km_per_s": 1.8, "median_lifetime_ps": 37, "percent_of_heat_capacity_that_carries_half_the_heat": 3.0}, "heat_carriers_along_the_best_direction": {"median_speed_km_per_s": 1.5, "median_lifetime_ps": 36, "percent_of_heat_capacity_that_carries_half_the_heat": 2.2}, "heat_carriers_along_the_worst_direction": {"median_speed_km_per_s": 1.3, "median_lifetime_ps": 76, "percent_of_heat_capacity_that_carries_half_the_heat": 0.09}, "frequency_below_which_heat_is_carried_cm-1": {"50%": 53, "90%": 94}, "percent_of_heat_by_frequency_cm-1": {"0 to 20": 9, "20 to 40": 26, "40 to 60": 26, "60 to 80": 18, "80 to 100": 13, "100 to 120": 4, "over 120": 2}, "percent_of_heat_by_branch": {"1": 7, "2": 6, "3": 7, "4": 5, "5": 6, "6": 4, "7 to 48": 64}, "modes_that_carry_the_most_heat": [{"branch": 8, "at": "q = (1/13, 0, 0)", "equivalent_wavevectors": 6, "frequency_cm-1": 31, "speed_km_per_s": 3.6, "lifetime_ps": 95, "percent_of_heat": 3.2}, {"branch": 3, "at": "q = (1/13, 0, 1/3)", "equivalent_wavevectors": 12, "frequency_cm-1": 20, "speed_km_per_s": 2.2, "lifetime_ps": 130, "percent_of_heat": 2.8}, {"branch": 2, "at": "q = (1/13, 0, 0)", "equivalent_wavevectors": 6, "frequency_cm-1": 19, "speed_km_per_s": 2.3, "lifetime_ps": 200, "percent_of_heat": 2.5}, {"branch": 10, "at": "q = (1/13, 0, 1/3)", "equivalent_wavevectors": 12, "frequency_cm-1": 33, "speed_km_per_s": 3.3, "lifetime_ps": 60, "percent_of_heat": 1.7}, {"branch": 1, "at": "q = (1/13, 0, 1/3)", "equivalent_wavevectors": 12, "frequency_cm-1": 14, "speed_km_per_s": 1.8, "lifetime_ps": 77, "percent_of_heat": 1.4}, {"branch": 9, "at": "q = (1/13, 0, 1/3)", "equivalent_wavevectors": 12, "frequency_cm-1": 32, "speed_km_per_s": 2.4, "lifetime_ps": 42, "percent_of_heat": 1.3}, {"branch": 11, "at": "q = (1/13, 1/13, 1/3)", "equivalent_wavevectors": 12, "frequency_cm-1": 55, "speed_km_per_s": 3.0, "lifetime_ps": 50, "percent_of_heat": 1.3}, {"branch": 11, "at": "q = (1/13, 0, 1/3)", "equivalent_wavevectors": 12, "frequency_cm-1": 37, "speed_km_per_s": 3.3, "lifetime_ps": 36, "percent_of_heat": 1.2}], "heat_capacity_weighted_anharmonic_linewidth_percent_of_frequency": 0.77, "cubic_forces_at_classical_thermal_displacements_percent_of_harmonic": 18, "four_phonon_percent_of_heat_carrying_phonons_scattering": 11, "tunnelling_percent_of_conductivity": 0}, "ground_state": {"method": "r²SCAN+rVV10", "program": "dft", "energy_above_hull_meV_per_atom": 19, "magnetic_order": "none"}, "notes_on_the_results": {"notes": ["The conductivity would be 16% higher without four-phonon scattering, and 14% lower in the relaxation-time approximation.", "Our own correction for the longest sound waves, which phono3py's mesh samples poorly, gives 6% of the conductivity.", "By the fitted force constants, the lowest optical mode at Γ is 12 cm⁻¹, moving the atoms mostly perpendicular to c, with 47% of its kinetic energy on Se (20% on Se4 and 18% on Se3), 27% on In and 26% on Ga (17% on Ga1); and the lowest mode of the waves that double the cell, at A, is 7 cm⁻¹, moving the atoms mostly perpendicular to c, with 49% of its kinetic energy on Se (13% on Se3 and 13% on Se4), 32% on Ga (11% on Ga1 and 11% on Ga2) and 18% on In. Under 40 cm⁻¹ the fit can be off by tens of cm⁻¹, and can hide a weak instability. A mode can be low because its atoms are heavy, so these shares needn't show which atom is held most loosely.", "In its harmonic spectrum, by frozen waves, a mode at Γ or on the zone's boundary is too soft, beside the calculation's noise, to be sure of its frequency or that it's real."]}, "run_times": {"this_property": ["Drawing of randomly displaced supercells: 1 s on 4 vCPUs (AMD EPYC).", "r²SCAN+rVV10 single point, 88 runs: from 15 s (48 atoms, 9 k-points) to 70 s (80 atoms, 12 k-points) on 16 vCPUs (AMD EPYC), summing to 45 min.", "r²SCAN DFPT permittivity and Born charges with their ground state (16 atoms, 64 k-points, 128-point k-mesh for the density and further k-points of its own for the field's response): 9.0 min on 4 vCPUs (Intel Xeon Platinum 8175M).", "phono3py and FourPhonon, phonon Boltzmann transport with three-phonon scattering and randomly sampled four-phonon processes, after a fit of force constants to given forces (16 atoms, 507 three-phonon q-points): 7.2 min on 16 vCPUs (AMD EPYC).", "Together these used 15 vCPU-hours."]}}